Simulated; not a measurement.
{"formula": "Ba2CuScO4", "space_group": "P4/mmm", "property": "phonon spectrum", "method": {"name": "harmonic phonons by finite displacements in r²SCAN", "program": "The DFT code for the forces and phonopy 4.13 for the interpolation, with our own scripts for the force constants and sums", "known_error": "In our tests of r²SCAN on insulators without moments, the highest optical frequency at Γ, without any longitudinal shift, was typically 1.3% from the measured one (91 crystals) and the entropy at 298 K 1.2% (62), with nine in ten within about 6 and 4%, but one soft polar mode was 30% too low."}, "notes": ["The force constants are from frozen waves at 7 distinct wavevectors, on a superlattice that is at least 11 Å across.", "The LO–TO splitting is from Born charges and ε∞ found by perturbation theory with r²SCAN.", "The optical frequencies at Γ are without the shift of the longitudinal modes.", "The sums over the modes are given whether or not the crystal survives to each temperature, and leave out anharmonicity and thermal expansion.", "An instability between the calculated wavevectors could be missed, as could a weak one to a uniform strain.", "The Debye temperature is that of a Debye spectrum with the same mean frequency, and can lie far from the usual one, which rests on the sound waves.", "The dispersion's lines are in the reciprocal axes of the conventional cell, and run from Γ up to the wave that doubles the primitive cell. A point with * is interpolated, which is least sure for the lowest branches, and can make a real mode imaginary. At ζ = 0 the longitudinal modes have their shift for that direction.", "The remaining notes are on the crystal's structure and ground state.", "r²SCAN puts Cu's and Ag's filled d levels too high, so such a compound's gap is typically 0.8 to 1.5 eV too narrow, and can close."], "structure": {"cell": {"a": 4.132, "c": 7.957}, "sites": [["Ba", "2g", 0, 0, 0.2675], ["Cu", "1c", 0.5, 0.5, 0], ["Sc", "1d", 0.5, 0.5, 0.5], ["O", "2e", 0, 0.5, 0.5], ["O", "2h", 0.5, 0.5, 0.2244]], "relaxed_in": "r²SCAN", "starting_structure": "a calculated one from the Materials Project"}, "values": {"has_imaginary_modes": false, "highest_frequency_cm-1": 745, "optical_frequencies_at_gamma_cm-1": [79, 79, 104, 104, 147, 150, 175, 175, 176, 176, 214, 240, 240, 248, 294, 294, 360, 513, 513, 659, 683], "highest_longitudinal_frequency_at_gamma_cm-1": 728, "frequencies_at_zone_boundary_cm-1": {"Z": [27, 27, 77, 77, 92, 107, 107, 126, 131, 131, 198, 209, 209, 213, 240, 240, 248, 293, 293, 464, 513, 513, 675, 736], "X": [71, 74, 81, 91, 99, 113, 117, 124, 128, 143, 197, 209, 227, 261, 272, 279, 285, 298, 365, 460, 500, 606, 650, 702], "R": [74, 77, 78, 87, 104, 109, 111, 126, 151, 182, 192, 215, 222, 255, 257, 282, 298, 302, 371, 460, 500, 596, 644, 722], "A": [90, 90, 92, 92, 103, 104, 104, 114, 118, 175, 180, 180, 196, 196, 230, 321, 321, 401, 401, 429, 516, 616, 632, 745], "M": [91, 93, 93, 94, 94, 104, 104, 114, 127, 133, 133, 157, 214, 236, 236, 315, 315, 401, 401, 430, 516, 615, 647, 731]}, "dispersion_cm-1": {"(ζ, 0, 0)": {"ζ = 0": [0, 0, 0, 79, 79, 104, 126, 147, 150, 175, 175, 176, 204, 214, 240, 240, 248, 294, 360, 390, 513, 594, 659, 683], "ζ = 1/8*": [15, 32, 54, 78, 80, 103, 128, 140, 141, 172, 179, 183, 218, 221, 244, 244, 257, 295, 360, 396, 513, 598, 658, 687], "ζ = 1/4*": [39, 58, 76, 82, 92, 102, 124, 128, 134, 162, 187, 195, 223, 251, 254, 255, 272, 297, 360, 417, 511, 603, 655, 696], "ζ = 3/8*": [63, 74, 74, 86, 100, 110, 117, 120, 139, 146, 194, 206, 227, 258, 267, 277, 278, 298, 363, 445, 504, 606, 652, 702], "ζ = 1/2": [71, 74, 81, 91, 99, 113, 117, 124, 128, 143, 197, 209, 227, 261, 272, 279, 285, 298, 365, 460, 500, 606, 650, 702]}, "(ζ, ζ, 0)": {"ζ = 0": [0, 0, 0, 79, 79, 104, 126, 147, 150, 175, 175, 176, 204, 214, 240, 240, 248, 294, 360, 390, 513, 594, 659, 683], "ζ = 1/8*": [23, 44, 70, 77, 83, 104, 129, 135, 137, 159, 185, 186, 220, 226, 239, 256, 265, 306, 358, 402, 513, 601, 657, 691], "ζ = 1/4*": [56, 74, 85, 91, 100, 104, 119, 124, 127, 138, 184, 190, 226, 233, 251, 291, 306, 342, 348, 425, 515, 612, 653, 711], "ζ = 3/8*": [84, 89, 91, 94, 100, 104, 108, 126, 128, 132, 150, 167, 220, 234, 245, 309, 327, 368, 383, 435, 516, 615, 649, 726], "ζ = 1/2": [91, 93, 93, 94, 94, 104, 104, 114, 127, 133, 133, 157, 214, 236, 236, 315, 315, 401, 401, 430, 516, 615, 647, 731]}, "(0, 0, ζ)": {"ζ = 0": [0, 0, 0, 79, 79, 104, 104, 147, 166, 175, 175, 176, 176, 236, 240, 240, 248, 294, 294, 468, 513, 513, 683, 728], "ζ = 1/8*": [9, 9, 32, 79, 79, 104, 104, 144, 161, 161, 169, 189, 189, 235, 240, 240, 248, 294, 294, 467, 513, 513, 682, 729], "ζ = 1/4*": [18, 18, 61, 78, 78, 105, 105, 138, 147, 147, 178, 200, 200, 229, 240, 240, 248, 294, 294, 466, 513, 513, 679, 732], "ζ = 3/8*": [24, 24, 77, 77, 82, 106, 106, 130, 135, 135, 190, 207, 207, 220, 240, 240, 248, 293, 293, 464, 513, 513, 676, 735], "ζ = 1/2": [27, 27, 77, 77, 92, 107, 107, 126, 131, 131, 198, 209, 209, 213, 240, 240, 248, 293, 293, 464, 513, 513, 675, 736]}}, "density_of_states": {"bin_width_cm-1": 40, "percent_of_modes": [1, 7, 22, 10, 8, 11, 7, 6, 4, 3, 3, 2, 4, 0, 1, 3, 4, 2, 3]}, "mean_frequency_cm-1": 263, "mean_frequency_by_element_cm-1": {"Ba": 101, "Cu": 181, "Sc": 291, "O": 358}, "debye_temperature_of_the_mean_frequency_K": 505, "widest_gap_cm-1": 32, "branch_groups": [{"branches": 20, "range_cm-1": [0, 468], "kinetic_energy_percent": {"O": 42, "Ba": 30, "Sc": 14, "Cu": 14}}, {"branches": 2, "range_cm-1": [500, 616], "kinetic_energy_percent": {"O": 91}}, {"branches": 2, "range_cm-1": [632, 745], "kinetic_energy_percent": {"O": 89}}], "zero_point_energy_meV_per_atom": 48.9, "vibrational_free_energy_meV_per_atom": {"50 K": 48, "100 K": 45, "200 K": 30, "298 K": 6, "600 K": -107, "1000 K": -314}, "vibrational_entropy_J_per_K_mol_atoms": {"50 K": 2.8, "100 K": 8.9, "200 K": 19.6, "298 K": 27.5, "600 K": 43.4, "1000 K": 55.7}, "isochoric_heat_capacity_J_per_K_mol_atoms": {"50 K": 5.8, "100 K": 12.1, "200 K": 18.4, "298 K": 21.1, "600 K": 23.8, "1000 K": 24.5}, "isochoric_specific_heat_at_298_K_J_per_g_K": 0.378, "mean_on_site_force_constant_N_per_m": {"Ba": 98, "Cu": 215, "Sc": 258, "O": 155}, "rms_displacement_along_one_axis_at_298_K_Å": {"Ba": 0.088, "Cu": 0.094, "Sc": 0.075, "O": 0.104}, "rms_displacement_along_one_axis_at_0_K_Å": {"Ba": 0.037, "Cu": 0.046, "Sc": 0.041, "O": 0.064}, "rms_displacement_by_axis_at_298_K_Å": {"Ba": {"c": 0.081, "perpendicular to c": 0.092}, "Cu": {"c": 0.071, "perpendicular to c": 0.103}, "Sc": {"c": 0.092, "perpendicular to c": 0.064}, "O": {"c": 0.095, "perpendicular to c": 0.109}}}, "ground_state": {"method": "r²SCAN", "program": "dft", "energy_above_hull_meV_per_atom": 0, "magnetic_order": "none"}, "notes_on_the_results": {"notes": ["The zone's boundary is listed only where a wave doubles the cell. The softest mode there has 71% of its kinetic energy on Ba, 17% on O and 12% on Sc, and moves the atoms mostly perpendicular to c."]}, "run_times": {"this_property": ["r²SCAN single point, 11 runs (8 atoms, 256 k-points): 16 to 37 s each on 4 vCPUs (AMD EPYC), summing to 5.5 min.", "r²SCAN single point, 27 runs: from 12 s (16 atoms, 128 k-points) to 75 s (32 atoms, 64 k-points) on 16 vCPUs (AMD EPYC), summing to 12 min.", "r²SCAN DFPT permittivity and Born charges with their ground state (8 atoms, 100 k-points, further k-points of its own for the field's response): 24 s on 4 vCPUs (AMD EPYC).", "phonopy, phonon spectrum and thermal properties from given force constants (8 atoms): 2 s on 4 vCPUs (AMD EPYC).", "phonopy, phonon density of states from given force constants (8 atoms): 1 s on 4 vCPUs (AMD EPYC).", "phonopy, phonon dispersion from given force constants (8 atoms): 1 s on 4 vCPUs (AMD EPYC).", "Together these used 3.7 vCPU-hours."]}}